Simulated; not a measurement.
{"formula": "Sr2SnGeSe5", "space_group": "Cmc2_1", "property": "orbital make-up of the electronic states", "method": {"name": "r²SCAN+rVV10, with Löwdin's projections of the states", "program": "our DFT code", "known_error": "In our tests on 61 crystals, our DFT code and VASP agreed within 0.05 eV on a centre and 1 point on a share nine times in ten, but another choice of orbitals often changes a share by 10 to 60% of itself, and typically moves a centre by 0.1 eV, or by 0.3 for an early metal's d and 0.7 for a metal's p."}, "notes": ["Our DFT code projects the states on free atoms' orbitals, made orthogonal by Löwdin's method, and our own script averages over energy, so counts and shares are approximate.", "A shell's centre is the mean energy of the middle 80% of its filled states, over all its element's atoms, and its marks are the means around their 10% and 90% points. Its count includes its share of the bonds, so a formally empty shell has one too.", "Energies are from the Fermi level, and states are counted down to −17 eV. A shell may have gaps between its marks, so its centre is a mean and needn't be a level. Weight in a distant band can pull a mark far out, and the centre too.", "Densities of states are of both spins, and are converged to about 5%, except beside narrow peaks and in dips. Those at the Fermi level are averaged over about 0.1 eV, so beside a steep edge they take in its tail.", "The rest of the states lies in shells that aren't named, such as most elements' outer s, or in no orbital, as between the atoms. Most metals' empty p shells aren't projected on, so their neighbours' counts and shares take in part of that weight.", "The empty d shell of Sr is projected on for the shares, and not for the counts.", "The d shell of Sr is wide enough to take in part of the neighbours' states, so its weight at the Fermi level can be too high.", "These states are calculated without spin–orbit coupling, which would split Se 4p and Sn 5p."], "values": {"filled_shells": {"Sn 5s": {"electrons_per_atom": 1.8, "centre_eV": -5.71, "lower_mark_eV": -9.3, "upper_mark_eV": -0.4}, "Sn 5p": {"electrons_per_atom": 1.8, "centre_eV": null, "lower_mark_eV": null, "upper_mark_eV": -1.8}, "Ge 4s": {"electrons_per_atom": 1.4, "centre_eV": -9.71, "lower_mark_eV": -14.6, "upper_mark_eV": -4.4}, "Ge 4p": {"electrons_per_atom": 2.3, "centre_eV": null, "lower_mark_eV": null, "upper_mark_eV": -2.4}, "Se 4p": {"electrons_per_atom": 4.8, "centre_eV": -2.77, "lower_mark_eV": -5.3, "upper_mark_eV": -1.4}}, "states_at_the_fermi_level_per_eV_per_atom": 0.17, "mean_states_per_eV_per_atom_in_ranges_from_the_fermi_level": {"−1.5 to 0 eV": 0.25, "−0.3 to 0 eV": 0.2, "0 to 0.3 eV": 0.12, "0 to 1.5 eV": 0.12}, "shares_at_the_fermi_level_percent": {"Se 4p": 56, "Sn 5s": 20, "Ge 4p": 5, "Sn 5p": 5, "Sr 4d": 5, "Ge 4s": 4, "the rest": 5}, "states_at_the_fermi_level_per_eV_per_atom_of_its_element": {"Sr 4d": 0.035, "Sn 5s": 0.3, "Sn 5p": 0.073, "Ge 4s": 0.054, "Ge 4p": 0.078, "Se 4p": 0.17}}, "structure": {"cell": {"a": 4.184, "b": 18.46, "c": 12.707}, "sites": [["Sr", "4a", 0, 0.1191, 0], ["Sr", "4a", 0, 0.124, 0.3503], ["Sn", "4a", 0, 0.2054, 0.6446], ["Ge", "4a", 0, 0.4442, 0.2617], ["Se", "4a", 0, 0.0248, 0.6672], ["Se", "4a", 0, 0.29, 0.9937], ["Se", "4a", 0, 0.3222, 0.3199], ["Se", "4a", 0, 0.3498, 0.6735], ["Se", "4a", 0, 0.4946, 0.9244]], "relaxed_in": "r²SCAN+rVV10", "starting_structure": "a calculated one from the Alexandria database"}, "ground_state": {"method": "r²SCAN+rVV10", "program": "our DFT code", "energy_above_hull_meV_per_atom": 25, "magnetic_order": "none"}, "notes_on_the_results": {"notes": ["Part of Sn 5p lies far down, among the s bands, which pull its lower mark down to −12.8 eV, and can pull its centre too, which comes out at −4.37 eV, so neither is given as a value.", "Part of Ge 4p lies far down, among the s bands, which pull its lower mark down to −13.5 eV, and can pull its centre too, which comes out at −6.02 eV, so neither is given as a value.", "Within 1.5 eV of the Fermi level the density of states, per eV and atom and averaged over about 0.1 eV, is highest (0.99) at the lower end of that range. Within 1.5 eV of the Fermi level it is lowest (0.025) at −1.15 eV."]}, "run_times": {"this_property": ["Our DFT code, r²SCAN+rVV10 single point with density of states, 2 runs (18 atoms, 243 k-points, 1,536-point k-mesh for the density of states): 7.9 min each on 16 vCPUs (AMD EPYC).", "Of these, the runs added for the analysis of the shells (methods run: r²SCAN+rVV10) used 2.1 vCPU-hours.", "Of these, the runs added for the analysis of the Fermi level (methods run: r²SCAN+rVV10) used 2.1 vCPU-hours.", "A calculation may also rest on runs that weren't added for it."]}}